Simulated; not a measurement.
{"formula": "Rb3ClF2", "space_group": "Immm", "property": "refractive index and optical absorption", "method": {"name": "r²SCAN+rVV10 by independent particles, moved to HSE06's gap, without excitons, local fields, phonons or spin–orbit coupling", "program": "dft", "known_error": "In our tests on 54 crystals with direct gaps over 1.2 eV, it missed the refractive index measured below the gap by 3% on average, while Abbe numbers were about a quarter too high, and absorption near the edge was often only half the measured."}, "notes": ["The onsets rest on HSE06's gap, which is too narrow in such halides, and leave out excitons, which lower a real edge and so take back part of that error. In our tests on five, that gap lay from 1.5 eV under the measured edge of absorption to 0.3 above it.", "The remaining notes are on the crystal's structure and ground state.", "The gap of a halide in r²SCAN+rVV10 is typically 25 to 35% too narrow, by our tests."], "values": {"refractive_index_at_long_wavelengths": 1.48, "electronic_permittivity": 2.2, "refractive_index_at_589_nm": 1.49, "refractive_index_at_589_nm_by_polarisation": {"along a": 1.49, "along b": 1.5, "along c": 1.49}, "birefringence_at_long_wavelengths": 0.005, "birefringence_at_589_nm": 0.005, "abbe_number": 64, "onset_of_direct_absorption_at_1_per_μm_eV": 6.64, "onset_above_band_gap_eV": 0.24, "onset_of_direct_absorption_at_10_per_μm_eV": 7.39, "direct_absorption_at_589_nm_per_μm": 0, "efficiency_of_an_ideal_solar_cell_0.5_μm_thick_by_direct_absorption_percent": 0.0}, "structure": {"cell": {"a": 4.188, "b": 5.468, "c": 14.194}, "sites": [["Rb", "2a", 0, 0, 0], ["Rb", "4j", 0.5, 0, 0.3099], ["Cl", "2c", 0.5, 0.5, 0], ["F", "4i", 0, 0, 0.1883]], "relaxed_in": "r²SCAN+rVV10", "starting_structure": "a calculated one from the Alexandria database"}, "ground_state": {"method": "r²SCAN+rVV10", "program": "dft", "energy_above_hull_meV_per_atom": 37, "magnetic_order": "none"}, "notes_on_the_results": {"notes": ["Every transition is moved up by 0.88 eV, which makes the least direct gap 6.40 eV, as in HSE06. That is also its band gap.", "The transition across r²SCAN+rVV10's least direct gap, at Γ, is weak: its Kane energy 2|p|²/m is 0.85 eV, as a mean over polarisations (2.6 along a, 0.00 along b and 0.00 along c). The first transition at that point whose mean Kane energy is 1 eV or more lies 0.27 eV higher.", "Some polarisation reaches 1 per μm at 6.43 eV, and at 6.68 eV all of them do, a spread of 0.25 eV. By axis, it is first reached at 6.43 eV along a, 6.68 eV along b and 6.67 eV along c.", "Up to 13 eV, the mean ε₂, smoothed by 0.1 eV, has peaks of 2.1 at 9.3 eV and 2.0 at 11.9 eV."]}, "run_times": {"this_property": ["HSE06 single point with band energies (6 atoms, 48 k-points, bands at 3 k-points): 20 s on 16 vCPUs (Intel Xeon).", "r²SCAN+rVV10 single point with independent-particle optics (6 atoms, 135 k-points, 57 bands, k·p interpolation between the k-points): 15 s on 4 vCPUs (AMD EPYC).", "r²SCAN+rVV10 single point with independent-particle optics (6 atoms, 135 k-points, 1 k-point for the optics, 19 empty bands): 18 s on 4 vCPUs (Intel Xeon).", "Together these used 7.5 vCPU-minutes."]}}